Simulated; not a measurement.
{"series": "Monolayers of NbOI₂'s type, with X and Cl", "what_changes": "the element X", "about": "These values are gathered from the members' own records, and the series may have further members that aren't given here. A pair of members is compared in the methods that have both. The methods disagree on it if two put it in opposite orders, each by more than any stated margin, and it's otherwise too close to tell if one is within that margin. Signs are counted likewise. A percentage is null where the mean size is within the margin. Agreement between methods doesn't show that they're right.", "quantities": [{"quantity": "the size of the polarisation along x, in pC/m", "methods_and_checks": ["Plane-wave PAW DFT in VASP, for free-standing layers with static nuclei, each in its method's own structure. Any values in HSE06 or the RPA are instead single points on the r²SCAN+rVV10 structures. Each layer's type of structure is assumed, and it may never have been made in that form. The layer has metal–oxygen chains along x, which halogens bridge along y, in a rectangular cell of 8 atoms. Its polar shift is the metals' along x, from midway between their oxygens. The pairing is the difference between the long and short metal–metal distances along y. The barrier is the top of the path over the polar form, with that form's lattice held. Polarisations, energies and gaps weren't checked against measurements. r²SCAN+rVV10's polar displacements are 21% off those measured in bulk crystals."], "members": [{"member": "NbOCl₂", "r²SCAN+rVV10": 144.0, "r²SCAN": 158.0, "PBEsol": 146.0, "LDA": 83.0, "HSE06": 140.0}, {"member": "TaOCl₂", "r²SCAN+rVV10": 0.0, "r²SCAN": 0.0, "PBEsol": 0.0, "LDA": 0.0}, {"member": "TiOCl₂", "note": "In r²SCAN+rVV10 and r²SCAN another form lies lower. In r²SCAN+rVV10 and r²SCAN its path has a deeper well, and so a climb that is greater than the barrier.", "r²SCAN+rVV10": 214.0, "r²SCAN": 222.0, "PBEsol": 216.0, "LDA": 191.0, "HSE06": 211.0}], "agreement": {"margin": 2.0, "all methods": {"on_each_member's_sign": {"agree": 2, "disagree": 0, "too_close_to_tell": 1}, "on_each_pair's_order": {"agree": 3, "disagree": 0}}, "r²SCAN against r²SCAN+rVV10": {"on_each_member's_sign": {"agree": 2, "disagree": 0, "too_close_to_tell": 1}, "on_each_pair's_order": {"agree": 3, "disagree": 0}, "mean_difference": 7.33, "mean_absolute_difference_as_percent_of_the_mean_size": 6.1, "mean_absolute_difference_in_changes_between_members_as_percent_of_their_mean_size": 6.5}, "PBEsol against r²SCAN+rVV10": {"on_each_member's_sign": {"agree": 2, "disagree": 0, "too_close_to_tell": 1}, "on_each_pair's_order": {"agree": 3, "disagree": 0}, "mean_difference": 1.33, "mean_absolute_difference_as_percent_of_the_mean_size": 1.1, "mean_absolute_difference_in_changes_between_members_as_percent_of_their_mean_size": 0.9}, "LDA against r²SCAN+rVV10": {"on_each_member's_sign": {"agree": 2, "disagree": 0, "too_close_to_tell": 1}, "on_each_pair's_order": {"agree": 3, "disagree": 0}, "mean_difference": -28.0, "mean_absolute_difference_as_percent_of_the_mean_size": 23.5, "mean_absolute_difference_in_changes_between_members_as_percent_of_their_mean_size": 28.5}, "HSE06 against r²SCAN+rVV10": {"on_each_member's_sign": {"agree": 2, "disagree": 0}, "on_each_pair's_order": {"agree": 1, "disagree": 0}, "mean_difference": -3.5, "mean_absolute_difference_as_percent_of_the_mean_size": 2.0, "mean_absolute_difference_in_changes_between_members_as_percent_of_their_mean_size": 1.4}}}, {"quantity": "the barrier to uniform reversal with the lattice held, in meV per cell", "methods_and_checks": ["Plane-wave PAW DFT in VASP, for free-standing layers with static nuclei, each in its method's own structure. Any values in HSE06 or the RPA are instead single points on the r²SCAN+rVV10 structures. Each layer's type of structure is assumed, and it may never have been made in that form. The layer has metal–oxygen chains along x, which halogens bridge along y, in a rectangular cell of 8 atoms. Its polar shift is the metals' along x, from midway between their oxygens. The pairing is the difference between the long and short metal–metal distances along y. The barrier is the top of the path over the polar form, with that form's lattice held. Polarisations, energies and gaps weren't checked against measurements. r²SCAN+rVV10's polar displacements are 21% off those measured in bulk crystals."], "members": [{"member": "NbOCl₂", "r²SCAN+rVV10": 20.62, "r²SCAN": 30.43, "PBEsol": 19.62, "LDA": 2.68, "HSE06": 40.82}, {"member": "TiOCl₂", "note": "In r²SCAN+rVV10 and r²SCAN another form lies lower. In r²SCAN+rVV10 and r²SCAN its path has a deeper well, and so a climb that is greater than the barrier.", "r²SCAN+rVV10": 109.5, "r²SCAN": 132.34, "PBEsol": 102.74, "LDA": 55.46, "HSE06": 171.67}], "agreement": {"margin": 0.5, "all methods": {"on_each_member's_sign": {"agree": 2, "disagree": 0}, "on_each_pair's_order": {"agree": 1, "disagree": 0}}, "r²SCAN against r²SCAN+rVV10": {"on_each_member's_sign": {"agree": 2, "disagree": 0}, "on_each_pair's_order": {"agree": 1, "disagree": 0}, "mean_difference": 16.3, "mean_absolute_difference_as_percent_of_the_mean_size": 25.1, "mean_absolute_difference_in_changes_between_members_as_percent_of_their_mean_size": 14.7}, "PBEsol against r²SCAN+rVV10": {"on_each_member's_sign": {"agree": 2, "disagree": 0}, "on_each_pair's_order": {"agree": 1, "disagree": 0}, "mean_difference": -3.88, "mean_absolute_difference_as_percent_of_the_mean_size": 6.0, "mean_absolute_difference_in_changes_between_members_as_percent_of_their_mean_size": 6.5}, "LDA against r²SCAN+rVV10": {"on_each_member's_sign": {"agree": 2, "disagree": 0}, "on_each_pair's_order": {"agree": 1, "disagree": 0}, "mean_difference": -36.0, "mean_absolute_difference_as_percent_of_the_mean_size": 55.3, "mean_absolute_difference_in_changes_between_members_as_percent_of_their_mean_size": 40.6}, "HSE06 against r²SCAN+rVV10": {"on_each_member's_sign": {"agree": 2, "disagree": 0}, "on_each_pair's_order": {"agree": 1, "disagree": 0}, "mean_difference": 41.2, "mean_absolute_difference_as_percent_of_the_mean_size": 63.3, "mean_absolute_difference_in_changes_between_members_as_percent_of_their_mean_size": 47.2}}}, {"quantity": "the energy with no polar shift over the polar form's, on that form's lattice, in meV per cell", "methods_and_checks": ["Plane-wave PAW DFT in VASP, for free-standing layers with static nuclei, each in its method's own structure. Any values in HSE06 or the RPA are instead single points on the r²SCAN+rVV10 structures. Each layer's type of structure is assumed, and it may never have been made in that form. The layer has metal–oxygen chains along x, which halogens bridge along y, in a rectangular cell of 8 atoms. Its polar shift is the metals' along x, from midway between their oxygens. The pairing is the difference between the long and short metal–metal distances along y. The barrier is the top of the path over the polar form, with that form's lattice held. Polarisations, energies and gaps weren't checked against measurements. r²SCAN+rVV10's polar displacements are 21% off those measured in bulk crystals."], "members": [{"member": "NbOCl₂", "r²SCAN+rVV10": 36.99, "r²SCAN": 56.48, "PBEsol": 34.93, "LDA": 3.2, "HSE06": 76.54}, {"member": "TaOCl₂", "r²SCAN+rVV10": 0.0, "r²SCAN": 0.0, "PBEsol": 0.0, "LDA": 0.0}, {"member": "TiOCl₂", "note": "In r²SCAN+rVV10 and r²SCAN another form lies lower. In r²SCAN+rVV10 and r²SCAN its path has a deeper well, and so a climb that is greater than the barrier.", "r²SCAN+rVV10": 221.78, "r²SCAN": 267.6, "PBEsol": 205.6, "LDA": 110.08, "HSE06": 348.91}], "agreement": {"margin": 0.5, "all methods": {"on_each_member's_sign": {"agree": 2, "disagree": 0, "too_close_to_tell": 1}, "on_each_pair's_order": {"agree": 3, "disagree": 0}}, "r²SCAN against r²SCAN+rVV10": {"on_each_member's_sign": {"agree": 2, "disagree": 0, "too_close_to_tell": 1}, "on_each_pair's_order": {"agree": 3, "disagree": 0}, "mean_difference": 21.8, "mean_absolute_difference_as_percent_of_the_mean_size": 25.2, "mean_absolute_difference_in_changes_between_members_as_percent_of_their_mean_size": 20.7}, "PBEsol against r²SCAN+rVV10": {"on_each_member's_sign": {"agree": 2, "disagree": 0, "too_close_to_tell": 1}, "on_each_pair's_order": {"agree": 3, "disagree": 0}, "mean_difference": -6.08, "mean_absolute_difference_as_percent_of_the_mean_size": 7.0, "mean_absolute_difference_in_changes_between_members_as_percent_of_their_mean_size": 7.3}, "LDA against r²SCAN+rVV10": {"on_each_member's_sign": {"agree": 2, "disagree": 0, "too_close_to_tell": 1}, "on_each_pair's_order": {"agree": 3, "disagree": 0}, "mean_difference": -48.5, "mean_absolute_difference_as_percent_of_the_mean_size": 56.2, "mean_absolute_difference_in_changes_between_members_as_percent_of_their_mean_size": 50.4}, "HSE06 against r²SCAN+rVV10": {"on_each_member's_sign": {"agree": 2, "disagree": 0}, "on_each_pair's_order": {"agree": 1, "disagree": 0}, "mean_difference": 83.3, "mean_absolute_difference_as_percent_of_the_mean_size": 64.4, "mean_absolute_difference_in_changes_between_members_as_percent_of_their_mean_size": 47.4}}}, {"quantity": "the polar shift along x, in Å", "methods_and_checks": ["Plane-wave PAW DFT in VASP, for free-standing layers with static nuclei, each in its method's own structure. Any values in HSE06 or the RPA are instead single points on the r²SCAN+rVV10 structures. Each layer's type of structure is assumed, and it may never have been made in that form. The layer has metal–oxygen chains along x, which halogens bridge along y, in a rectangular cell of 8 atoms. Its polar shift is the metals' along x, from midway between their oxygens. The pairing is the difference between the long and short metal–metal distances along y. The barrier is the top of the path over the polar form, with that form's lattice held. Polarisations, energies and gaps weren't checked against measurements. r²SCAN+rVV10's polar displacements are 21% off those measured in bulk crystals."], "members": [{"member": "NbOCl₂", "r²SCAN+rVV10": 0.118, "r²SCAN": 0.133, "PBEsol": 0.115, "LDA": 0.061}, {"member": "TaOCl₂", "r²SCAN+rVV10": 0.0, "r²SCAN": 0.0, "PBEsol": 0.0, "LDA": 0.0}, {"member": "TiOCl₂", "note": "In r²SCAN+rVV10 and r²SCAN another form lies lower. In r²SCAN+rVV10 and r²SCAN its path has a deeper well, and so a climb that is greater than the barrier.", "r²SCAN+rVV10": 0.19, "r²SCAN": 0.202, "PBEsol": 0.187, "LDA": 0.152}], "agreement": {"margin": 0.01, "all methods": {"on_each_member's_sign": {"agree": 2, "disagree": 0, "too_close_to_tell": 1}, "on_each_pair's_order": {"agree": 3, "disagree": 0}}, "r²SCAN against r²SCAN+rVV10": {"on_each_member's_sign": {"agree": 2, "disagree": 0, "too_close_to_tell": 1}, "on_each_pair's_order": {"agree": 3, "disagree": 0}, "mean_difference": 0.009, "mean_absolute_difference_as_percent_of_the_mean_size": 8.8, "mean_absolute_difference_in_changes_between_members_as_percent_of_their_mean_size": 7.9}, "PBEsol against r²SCAN+rVV10": {"on_each_member's_sign": {"agree": 2, "disagree": 0, "too_close_to_tell": 1}, "on_each_pair's_order": {"agree": 3, "disagree": 0}, "mean_difference": -0.002, "mean_absolute_difference_as_percent_of_the_mean_size": 1.9, "mean_absolute_difference_in_changes_between_members_as_percent_of_their_mean_size": 1.6}, "LDA against r²SCAN+rVV10": {"on_each_member's_sign": {"agree": 2, "disagree": 0, "too_close_to_tell": 1}, "on_each_pair's_order": {"agree": 3, "disagree": 0}, "mean_difference": -0.0317, "mean_absolute_difference_as_percent_of_the_mean_size": 30.8, "mean_absolute_difference_in_changes_between_members_as_percent_of_their_mean_size": 30.0}}}, {"quantity": "the gap, in eV", "methods_and_checks": ["Plane-wave PAW DFT in VASP, for free-standing layers with static nuclei, each in its method's own structure. Any values in HSE06 or the RPA are instead single points on the r²SCAN+rVV10 structures. Each layer's type of structure is assumed, and it may never have been made in that form. The layer has metal–oxygen chains along x, which halogens bridge along y, in a rectangular cell of 8 atoms. Its polar shift is the metals' along x, from midway between their oxygens. The pairing is the difference between the long and short metal–metal distances along y. The barrier is the top of the path over the polar form, with that form's lattice held. Polarisations, energies and gaps weren't checked against measurements. r²SCAN+rVV10's polar displacements are 21% off those measured in bulk crystals."], "members": [{"member": "NbOCl₂", "r²SCAN+rVV10": 1.112, "r²SCAN": 1.138, "PBEsol": 0.771, "PBEsol with spin–orbit coupling": 0.77, "LDA": 0.642, "HSE06": 1.872}, {"member": "TaOCl₂", "r²SCAN+rVV10": 1.19, "r²SCAN": 1.191, "PBEsol": 0.782, "PBEsol with spin–orbit coupling": 0.765, "LDA": 0.739, "HSE06": 1.877}, {"member": "TiOCl₂", "note": "In r²SCAN+rVV10 and r²SCAN another form lies lower. In r²SCAN+rVV10 and r²SCAN its path has a deeper well, and so a climb that is greater than the barrier.", "r²SCAN+rVV10": 2.38, "r²SCAN": 2.421, "PBEsol": 1.979, "PBEsol with spin–orbit coupling": 1.978, "LDA": 1.799, "HSE06": 3.53}], "agreement": {"margin": 0.02, "all methods": {"on_each_member's_sign": {"agree": 3, "disagree": 0}, "on_each_pair's_order": {"agree": 2, "disagree": 0, "too_close_to_tell": 1}}, "r²SCAN against r²SCAN+rVV10": {"on_each_member's_sign": {"agree": 3, "disagree": 0}, "on_each_pair's_order": {"agree": 3, "disagree": 0}, "mean_difference": 0.0227, "mean_absolute_difference_as_percent_of_the_mean_size": 1.5, "mean_absolute_difference_in_changes_between_members_as_percent_of_their_mean_size": 3.2}, "PBEsol against r²SCAN+rVV10": {"on_each_member's_sign": {"agree": 3, "disagree": 0}, "on_each_pair's_order": {"agree": 2, "disagree": 0, "too_close_to_tell": 1}, "mean_difference": -0.383, "mean_absolute_difference_as_percent_of_the_mean_size": 24.6, "mean_absolute_difference_in_changes_between_members_as_percent_of_their_mean_size": 5.3}, "PBEsol with spin–orbit coupling against r²SCAN+rVV10": {"on_each_member's_sign": {"agree": 3, "disagree": 0}, "on_each_pair's_order": {"agree": 2, "disagree": 0, "too_close_to_tell": 1}, "mean_difference": -0.39, "mean_absolute_difference_as_percent_of_the_mean_size": 25.0, "mean_absolute_difference_in_changes_between_members_as_percent_of_their_mean_size": 6.5}, "LDA against r²SCAN+rVV10": {"on_each_member's_sign": {"agree": 3, "disagree": 0}, "on_each_pair's_order": {"agree": 3, "disagree": 0}, "mean_difference": -0.501, "mean_absolute_difference_as_percent_of_the_mean_size": 32.1, "mean_absolute_difference_in_changes_between_members_as_percent_of_their_mean_size": 10.3}, "HSE06 against r²SCAN+rVV10": {"on_each_member's_sign": {"agree": 3, "disagree": 0}, "on_each_pair's_order": {"agree": 2, "disagree": 0, "too_close_to_tell": 1}, "mean_difference": 0.866, "mean_absolute_difference_as_percent_of_the_mean_size": 55.5, "mean_absolute_difference_in_changes_between_members_as_percent_of_their_mean_size": 36.5}}}]}